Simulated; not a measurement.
{"formula": "Sc4CO", "space_group": "Imma", "property": "Bader charges", "method": {"name": "r²SCAN, with Bader's analysis of the density", "program": "our DFT code", "known_error": "In our tests on over 100 crystals, our DFT code's and VASP's mean charges of an element differed by 0.01 e in the median, and by about 0.3 e at most, in perchlorates, where our DFT code's match a calculation with all the electrons."}, "notes": ["A Bader charge is not an oxidation state: in a salt it's usually smaller, and in an alloy it also counts how the atoms share the space.", "Our own script averages the atoms' charges, and gives any maximum of the density on a bond between two like atoms of a non-metal or metalloid to those atoms.", "Electrons between the atoms, as in an electride, count as an atom's unless the density has a maximum there."], "caution": "Some of these results are doubtful; see the notes after them.", "structure": {"cell": {"a": 6.513, "b": 6.589, "c": 9.14}, "sites": [["Sc", "8h", 0, 0.0117, 0.2447], ["Sc", "8i", 0.2376, 0.25, 0.0038], ["C", "4a", 0, 0, 0], ["O", "4c", 0.25, 0.25, 0.25]], "relaxed_in": "r²SCAN", "starting_structure": "a calculated one from the Alexandria database"}, "values": {"mean_charges_e": {"Sc": null, "C": -2.45, "O": -1.59}, "mean_basin_volumes_Å3": {"Sc": 13.9, "C": 18.6, "O": 13.1}, "electrons_outside_the_atoms_per_formula_unit": null}, "ground_state": {"method": "r²SCAN", "program": "our DFT code", "energy_above_hull_meV_per_atom": 48, "magnetic_order": "none"}, "notes_on_the_results": {"notes": ["The density has maxima away from the nuclei, whose 1.17 electrons per formula unit belong to no atom.", "Some are so faint that a small change of the density could remove them. Sc has +1.30 e with them and about +1.17 without, so its charge is not settled.", "The basins leave out 11% of the cell, where the density is under 0.001 electrons per bohr³ or belongs to no atom."]}, "run_times": {"this_property": ["Our DFT code, r²SCAN single point with Bader charges (12 atoms, 8×8×8 k-mesh): 13 s on 16 vCPUs (AMD EPYC)."]}}